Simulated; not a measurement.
{"material": "amorphous SiO₂/largely crystalline HfO₂ with an oxide layer of Pr", "family": "dipole layers between amorphous silica and largely crystalline hafnia", "design": {"dopant": "Pr", "codopant": null, "share": 50}, "added_cations_1e14_per_cm2": {"Pr": 7.26}, "method": "Learned potentials made this structure. NEP89 quenched the two films, and PET-MAD relaxed them, and then, with every mass set to 25 u, melted the middle of the stack at 5000 K, held it at 3200 K for 4.5 ps, cooled it to 1400 K in 9 ps and then to 100 K, and relaxed it. r²SCAN in our DFT code at 500 eV (PAW, Γ point, dipole correction) then relaxed it for up to 12 steps, towards 0.12 eV/Å. Atoms tagged 0 stayed where the potentials put them, and those tagged 2 moved as one body. The undoped stacks' and crystalline oxides' values were calculated beforehand in our DFT code, with the same PAW files. A threshold shift is the vacuum step of a blank, which is the same stack with a layer of HfO₂, less this stack's. The learned potential is poor for open 4f shells, so it melted La in place of Pr, and only the DFT relaxation tells the two apart. There Pr is trivalent, with its 4f electrons held in the core, so their levels are left out of the gap.", "check_against_measurements": "This method missed its check: for six elements, differences between mean shifts were 0.32 V off, where 0.25 was allowed and predicting no change gives 0.44. That supports a large change's direction, and not its size. The other quantities are unchecked. No measured shift was compared for Pr.", "limits": "There is no silicon channel, gate metal or fixed charge, and the layer was put at the interface by hand. The potentials have no explicit long-range electrostatics. PET-MAD's energies favour large dipoles more than r²SCAN's do, so it probably exaggerates differences between layers. The slab's free faces can set its gap. The melt's height is fixed by an assumed volume for each oxide, which the added thickness mostly repeats.", "note": "This is one small glass. Its step scatters from glass to glass by 0.6 to 1.2 V, depending on the layer, so only the mean of many is a prediction. A state's shares are as our DFT code divides it among the atoms, and another division would give other shares.", "caution": "Some of these results are doubtful; see the notes after them.", "zero_of_the_shifts": "The blank only adds HfO₂ to HfO₂, which should shift nothing, yet its vacuum step lies 0.26 ± 0.05 V from that of the stack with no layer, for an unknown cause. So the zero of these shifts is unsure by about that much, and those from the blank were mostly more negative than the measured ones.", "threshold_shift_of_all_cells_V": {"mean": -0.682, "standard_error": 0.071, "cells": 128, "mean_from_the_stack_with_no_layer": -0.417}, "r2SCAN": {"vacuum_step_hafnia_less_silica_eV": -1.114, "slab_gap_eV": 4.381, "highest_filled_state_shares": {"O": 0.95, "Si": 0.01, "Hf": 0.03, "Pr": 0.01}, "lowest_empty_state_shares": {"O": 0.4, "Si": 0.0, "Hf": 0.59, "Pr": 0.02}, "threshold_shift_V": 0.107, "largest_force_left_eV_per_angstrom": 0.07, "dopants": {"Pr": {"effective_coordination_number": 5.56, "oxygen_bond_angstrom": 2.421, "share_of_its_oxygens_on_Si": 0.47, "share_of_its_oxygens_on_Hf": 0.53}}, "Si_O_Si_bridges": 43, "oxygens_on_one_Si": 11, "O_O_bonds": 0}, "structure_from_the_learned_potentials": {"cell_angstrom": [10.5, 10.5, 29.0], "elements": "O Si O Si O O O O O O Si O Si O O O O Si O Si O O O Si O O Si O O O O Si Si Si O O Si O Si O O O O O O O Si Si Si O Si O Si Si O Si O O O O Si O Si Si O O O O O O Si O O Hf O O Hf Hf Hf Hf O Hf O O Hf O Hf Hf Hf Hf O Hf O O O Hf O O Hf Hf O O O O O O O O O O O Hf Hf O O O O O Hf O Hf Hf O Hf Hf O O O Hf O O O O O O O Hf O O O O O O O O Pr O Pr O O O Pr O O O O Pr Pr Pr O O Pr Pr O", "tags": "01110011101001001010010001100110000011100011000111010000011110111111101121121222211212222111122112211222212212121121222121121112222112111112121111111111111111111111", "positions_angstrom": [[3.092, 1.121, 7.374], [1.617, 5.623, 11.111], [5.307, 6.043, 9.571], [6.566, 10.437, 10.256], [2.183, 6.984, 5.583], [3.866, 6.94, 7.624], [1.734, 2.31, 9.219], [0.284, 6.376, 10.397], [2.871, 1.086, 11.707], [9.058, 6.115, 8.292], [3.374, 10.367, 10.712], [5.565, 9.463, 7.216], [1.804, 0.98, 8.34], [0.422, 4.437, 8.581], [3.583, 2.873, 5.56], [0.832, 9.074, 6.222], [7.163, 10.355, 11.793], [8.568, 6.41, 6.782], [2.315, 10.347, 9.431], [7.041, 9.083, 7.778], [3.903, 4.361, 7.857], [6.856, 0.772, 14.182], [1.005, 6.893, 7.895], [4.42, 4.039, 6.343], [9.868, 6.897, 5.893], [4.644, 5.815, 12.141], [10.47, 10.098, 14.173], [9.535, 0.22, 5.214], [8.294, 2.97, 7.843], [9.729, 2.459, 9.967], [4.962, 0.195, 10.265], [8.001, 0.454, 5.746], [0.483, 0.132, 5.948], [3.167, 1.306, 5.769], [6.786, 10.088, 5.008], [8.024, 4.979, 6.159], [5.342, 5.142, 13.451], [7.16, 5.609, 11.455], [7.56, 3.954, 11.911], [7.524, 7.674, 7.024], [7.779, 2.079, 5.568], [0.487, 0.898, 7.395], [7.0, 9.117, 9.382], [6.175, 7.878, 11.553], [7.997, 10.326, 7.276], [5.934, 3.531, 6.55], [3.774, 6.914, 5.979], [8.176, 2.524, 9.397], [7.827, 0.866, 12.927], [3.459, 9.051, 11.616], [7.532, 3.424, 6.492], [6.422, 6.304, 13.944], [3.947, 5.738, 8.73], [5.308, 9.598, 5.619], [4.627, 8.132, 5.268], [0.841, 7.464, 6.371], [4.285, 0.281, 5.202], [7.379, 1.141, 9.551], [8.081, 2.341, 12.334], [4.052, 0.552, 14.052], [2.663, 1.0, 13.342], [4.343, 5.45, 5.515], [0.062, 5.996, 8.824], [5.79, 6.406, 11.077], [7.402, 3.585, 10.306], [1.112, 4.009, 11.066], [9.418, 0.488, 13.225], [2.771, 5.725, 9.92], [1.442, 10.395, 13.563], [1.712, 0.873, 5.137], [0.594, 3.293, 9.685], [8.974, 4.588, 12.564], [3.758, 3.057, 21.985], [6.875, 6.229, 15.897], [10.361, 3.389, 18.041], [8.958, 8.303, 23.939], [1.633, 8.235, 18.303], [10.255, 3.052, 23.568], [2.344, 8.304, 22.467], [5.007, 3.052, 23.569], [6.479, 10.052, 22.177], [6.593, 1.368, 18.511], [7.832, 10.241, 18.228], [9.007, 6.552, 21.982], [9.041, 10.135, 19.808], [8.958, 1.305, 23.939], [10.255, 6.552, 23.567], [10.256, 10.051, 23.568], [7.592, 1.302, 22.464], [1.308, 4.885, 18.623], [4.949, 8.429, 19.428], [3.872, 3.066, 19.763], [5.104, 1.105, 19.82], [9.007, 10.051, 21.982], [3.709, 8.305, 23.943], [6.579, 4.669, 18.481], [2.167, 2.405, 13.928], [3.709, 4.809, 23.943], [2.343, 4.806, 22.468], [4.042, 6.624, 19.856], [9.934, 8.571, 14.052], [0.899, 4.803, 23.99], [3.709, 1.306, 23.942], [8.958, 4.804, 23.94], [1.23, 6.554, 22.178], [2.517, 3.21, 18.3], [9.009, 3.053, 21.981], [6.152, 8.302, 23.987], [2.62, 1.326, 20.298], [6.48, 3.052, 22.179], [10.308, 1.319, 19.697], [5.006, 10.052, 23.568], [9.404, 4.447, 16.466], [5.688, 6.298, 17.554], [6.151, 1.302, 23.99], [4.41, 4.728, 14.68], [1.229, 3.053, 22.18], [1.23, 10.054, 22.179], [7.593, 4.802, 22.464], [7.817, 1.302, 20.357], [2.342, 1.304, 22.468], [9.101, 6.38, 19.859], [8.308, 8.24, 20.25], [7.592, 8.303, 22.464], [3.764, 10.101, 19.937], [2.621, 4.841, 20.317], [2.882, 9.925, 18.108], [3.758, 10.054, 21.984], [5.006, 6.552, 23.568], [6.479, 6.552, 22.177], [3.758, 6.555, 21.983], [10.379, 4.712, 20.142], [7.135, 4.26, 16.288], [0.9, 8.303, 23.991], [5.617, 0.711, 16.867], [5.301, 3.077, 18.21], [9.255, 3.014, 19.857], [8.341, 5.91, 17.981], [8.877, 6.17, 15.292], [0.9, 1.302, 23.992], [4.124, 7.886, 15.155], [6.151, 4.801, 23.99], [5.111, 4.927, 19.909], [7.115, 8.242, 15.962], [1.67, 6.012, 12.654], [9.36, 8.531, 16.519], [7.769, 4.79, 20.289], [8.722, 6.814, 12.921], [0.04, 9.516, 18.524], [9.737, 3.122, 15.154], [0.287, 6.84, 18.9], [1.109, 1.292, 17.792], [2.527, 8.307, 20.332], [7.874, 2.96, 18.367], [10.366, 0.05, 15.726], [1.269, 8.007, 16.394], [5.391, 2.276, 15.182], [5.031, 8.943, 13.256], [5.159, 8.874, 17.013], [0.827, 5.233, 16.596], [6.232, 3.824, 12.994], [0.018, 2.873, 13.135], [2.359, 6.378, 15.073], [2.851, 6.504, 18.24]]}, "structure_after_r2SCAN": {"cell_angstrom": [10.5, 10.5, 29.0], "elements": "O Si O Si O O O O O O Si O Si O O O O Si O Si O O O Si O O Si O O O O Si Si Si O O Si O Si O O O O O O O Si Si Si O Si O Si Si O Si O O O O Si O Si Si O O O O O O Si O O Hf O O Hf Hf Hf Hf O Hf O O Hf O Hf Hf Hf Hf O Hf O O O Hf O O Hf Hf O O O O O O O O O O O Hf Hf O O O O O Hf O Hf Hf O Hf Hf O O O Hf O O O O O O O Hf O O O O O O O O Pr O Pr O O O Pr O O O O Pr Pr Pr O O Pr Pr O", "tags": "01110011101001001010010001100110000011100011000111010000011110111111101121121222211212222111122112211222212212121121222121121112222112111112121111111111111111111111", "positions_angstrom": [[3.092, 1.121, 7.374], [1.606, 5.591, 11.068], [5.268, 6.117, 9.588], [6.508, 10.408, 10.191], [2.183, 6.984, 5.583], [3.866, 6.94, 7.624], [1.733, 2.31, 9.208], [0.275, 6.343, 10.375], [2.879, 1.054, 11.62], [9.058, 6.115, 8.292], [3.378, 10.337, 10.634], [5.565, 9.463, 7.216], [1.804, 0.98, 8.34], [0.413, 4.426, 8.524], [3.583, 2.873, 5.56], [0.832, 9.074, 6.222], [6.999, 10.262, 11.74], [8.568, 6.41, 6.782], [2.272, 10.312, 9.393], [7.041, 9.083, 7.778], [3.903, 4.361, 7.857], [6.712, 0.628, 14.098], [1.005, 6.893, 7.895], [4.42, 4.039, 6.343], [9.868, 6.897, 5.893], [4.541, 5.693, 12.12], [10.362, 9.969, 13.989], [9.535, 0.22, 5.214], [8.294, 2.97, 7.843], [9.714, 2.458, 9.964], [4.922, 0.207, 10.098], [8.001, 0.454, 5.746], [0.483, 0.132, 5.948], [3.167, 1.306, 5.769], [6.786, 10.088, 5.008], [8.024, 4.979, 6.159], [5.212, 4.891, 13.375], [7.025, 5.46, 11.406], [7.426, 3.819, 11.826], [7.524, 7.674, 7.024], [7.779, 2.079, 5.568], [0.487, 0.898, 7.395], [6.964, 9.057, 9.377], [6.226, 7.734, 11.739], [7.997, 10.326, 7.276], [5.934, 3.531, 6.55], [3.774, 6.914, 5.979], [8.156, 2.468, 9.37], [7.685, 0.76, 12.856], [3.525, 9.022, 11.524], [7.532, 3.424, 6.492], [6.342, 5.932, 13.95], [3.947, 5.738, 8.73], [5.308, 9.598, 5.619], [4.627, 8.132, 5.268], [0.841, 7.464, 6.371], [4.285, 0.281, 5.202], [7.423, 1.053, 9.516], [7.945, 2.196, 12.19], [3.83, 0.514, 14.055], [2.518, 0.973, 13.225], [4.343, 5.45, 5.515], [0.062, 5.984, 8.806], [5.705, 6.346, 11.131], [7.29, 3.498, 10.21], [1.082, 3.99, 11.024], [9.273, 0.374, 13.112], [2.748, 5.692, 9.879], [1.286, 10.34, 13.317], [1.712, 0.873, 5.137], [0.581, 3.292, 9.633], [8.856, 4.442, 12.441], [3.696, 2.53, 21.678], [6.907, 5.9, 15.86], [10.28, 2.897, 17.739], [8.896, 7.776, 23.633], [1.539, 7.725, 18.022], [10.193, 2.525, 23.261], [2.282, 7.778, 22.16], [4.945, 2.526, 23.262], [6.417, 9.526, 21.871], [6.532, 0.844, 18.223], [7.806, 9.743, 17.917], [8.946, 6.025, 21.675], [8.964, 9.624, 19.531], [8.896, 0.778, 23.633], [10.193, 6.025, 23.261], [10.194, 9.525, 23.262], [7.53, 0.776, 22.157], [1.246, 4.369, 18.326], [4.886, 7.963, 19.202], [3.792, 2.538, 19.452], [5.01, 0.614, 19.509], [8.945, 9.524, 21.676], [3.647, 7.778, 23.636], [6.492, 4.149, 18.232], [1.929, 2.36, 13.741], [3.647, 4.282, 23.637], [2.281, 4.279, 22.161], [4.018, 6.107, 19.51], [9.774, 8.464, 13.858], [0.838, 4.276, 23.683], [3.647, 0.779, 23.635], [8.897, 4.277, 23.634], [1.168, 6.028, 21.872], [2.459, 2.684, 17.977], [8.947, 2.526, 21.674], [6.09, 7.775, 23.681], [2.525, 0.816, 19.998], [6.418, 2.525, 21.872], [10.213, 0.814, 19.431], [4.944, 9.525, 23.262], [9.387, 4.049, 16.194], [5.617, 5.9, 17.487], [6.089, 0.775, 23.684], [4.228, 4.416, 14.542], [1.168, 2.526, 21.874], [1.168, 9.528, 21.873], [7.531, 4.276, 22.157], [7.729, 0.776, 20.059], [2.28, 0.777, 22.161], [9.04, 5.872, 19.57], [8.228, 7.722, 19.957], [7.53, 7.776, 22.158], [3.67, 9.595, 19.652], [2.554, 4.324, 19.997], [2.789, 9.432, 17.82], [3.696, 9.527, 21.677], [4.944, 6.025, 23.261], [6.417, 6.025, 21.87], [3.697, 6.029, 21.677], [10.308, 4.192, 19.849], [6.964, 3.869, 16.053], [0.839, 7.776, 23.685], [5.536, 0.209, 16.623], [5.213, 2.573, 17.843], [9.176, 2.511, 19.549], [8.237, 5.421, 17.72], [8.856, 5.895, 15.178], [0.839, 0.775, 23.685], [4.008, 7.675, 14.946], [6.089, 4.275, 23.683], [5.026, 4.349, 19.648], [7.009, 7.909, 15.715], [1.69, 5.975, 12.598], [9.279, 8.294, 16.243], [7.704, 4.265, 19.997], [8.459, 6.674, 12.866], [-0.033, 9.014, 18.281], [9.506, 2.794, 14.83], [0.226, 6.316, 18.637], [1.039, 0.77, 17.551], [2.464, 7.786, 20.028], [7.778, 2.449, 18.07], [10.353, -0.163, 15.576], [1.094, 7.576, 16.143], [5.286, 2.12, 15.198], [4.96, 8.996, 13.286], [5.054, 8.448, 16.833], [0.801, 4.742, 16.313], [6.068, 3.596, 12.838], [-0.162, 2.656, 12.798], [2.32, 6.017, 14.857], [2.794, 6.019, 17.918]]}, "notes_on_the_results": {"known_limit": "Where our DFT code holds a lanthanide's 4f shell in the core, it uses pslibrary's PAW files with an added f projector. That projector was set by agreement with VASP, so a repeat in VASP isn't wholly independent. "}, "run_times": ["melt and quench of 2 cells with the learned potential PET-MAD, 64 runs (164 atoms): 1,977 to 4,476 s each on 4 vCPUs (AMD EPYC, Intel Xeon).", "r²SCAN relaxation in our DFT code, 128 runs (164 atoms): 141 to 1,120 s each on 16 vCPUs (AMD EPYC, Intel Xeon).", "HSE06 single point in our DFT code, 4 runs (164 atoms): 504 to 854 s each on 16 vCPUs (AMD EPYC, Intel Xeon)."]}